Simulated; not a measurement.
{"step": "SiClF3* → SiClF2* + F*", "face": "NbSi₂(10-12)", "about": "Part of a network of reactions for the thermal atomic layer deposition of NbSi2 on itself. The slab was cut from the crystal at rev-vdW-DF2's lattice (a = 4.810, c = 6.607 Å), and is 7.6 Å thick, with its lowest 52% of atoms held and Si outermost. In rev-vdW-DF2 it had the lowest surface energy, by only 1 to 3%, of 24 endings of 6 low-index faces that aren't polar, each in its smallest cell, at chemical potentials midway between those of the film's equilibria with its two neighbouring solids. In rev-vdW-DF2's tests of this slab with Cl, CO and an adatom, a finer k-mesh than the energies' moved an energy of adsorption by up to 0.006 eV (0.5%), a wider cell (where the site was the same) by 0.01 eV (1.0%), and more held layers by 0.03 eV (2.5%), where the percentages are of those energies' mean size.", "method": "Plane-wave PAW DFT in our DFT code. rev-vdW-DF2 made the structures and vibrations, from starts that learned potentials proposed, and r²SCAN+rVV10, optB88-vdW and RPBE are single points on those structures. optB88-vdW is close kin to rev-vdW-DF2, so their agreement shows little, and RPBE has no dispersion, so it binds large fragments too weakly. A star marks what is adsorbed. Each fragment is alone in its cell on a clean face, where a film that grows is crowded and rough. Energies are electronic, with no zero-point energy unless they say so. The slab is Nb27Si60, with its lowest 45 atoms held, in a cell of 1.53 nm² by 25 Å, with a dipole correction. Its k-mesh is 2×2 shifted for structures and 3×3 shifted for energies, which are extrapolated from a Gaussian smearing of 0.2 eV. Each energy had a search for lower electronic states. rev-vdW-DF2's also tested for a magnet, and the other methods have spin only where it found one. Wavenumbers are with the slab held still, so by the reduced mass the stretch of a bond to one of its atoms is too low, by up to about half where that atom is much the lighter. Reactants and products are each at their lowest found, and apart, from runs that aren't among those timed here. For a metal complex that any cycle doses, a whole silane, H2, O2, O3 and N2O, that is only among the forms in which it lands from the gas. Free molecules and solids were relaxed in rev-vdW-DF2 too, in cells and meshes of their own, and each method has one cutoff for them and the slab. Atoms count as bonded within 1.22 times the sum of their covalent radii plus 0.1 Å, and hollows of different stacking aren't told apart.", "search": "The learned potential PET-MAD began 18 scans and 40 guesses with the bonds half made, and refined the lowest, which it also tried at 24 other places. Another learned potential climbed from 32 copies of the lowest tops. DFT tried 4 of the lowest paths, and a lower one may exist. Moves between sites and conformers are taken to be faster than the step. One calculator jumped between all these structures, which is the likely cause of any warning on its trajectory's energy.", "known_errors": ["Against 15 barriers of small molecules on Ru, Rh, Ir and NiAl, derived from measurements (three are those of functionals that match molecular beams, one of them RPBE), the mean absolute error was 0.41 eV (46% of the mean size) in rev-vdW-DF2, 0.50 (55%) in r²SCAN+rVV10, 0.35 (39%) in optB88-vdW and 0.16 (18%) in RPBE. On average rev-vdW-DF2 put the 7 from the gas 0.56 eV (77%) too low, the 5 splittings on the surface 0.29 eV (31%) too low and the 3 recombinations 0.28 eV (22%) too high. In rev-vdW-DF2, 29 differences between them of over 0.2 eV (0.87 on average) were 58% off, and 86% had the right sign. So rev-vdW-DF2 missed our pass mark (0.2 eV and 25%, with differences under 50% off and 85% right in sign). RPBE met it. Trends between faces are barely tested. No measured case had a halogen, a precursor or a large ligand, or was on Mo or a silicide.", "A random 162 steps were searched again on PET-MAD alone, about three times as hard and from another seed. In rev-vdW-DF2 its top was over 0.1 eV lower (about 14% of a typical barrier) in 24, and that much higher in 11. Only 10 of the lower ones were converged saddles that lead to the products, and those were at most 0.5 eV lower.", "As a test of the program alone, VASP made r²SCAN+rVV10 single points on the same structures for 1099 steps of smaller fragments without spin. Its barriers differed from our DFT code's by a mean 0.004 eV (0.6% of their mean size), and by at most 0.03."], "outcome": "The top is a saddle that was converged on DFT's forces, with a negative curvature along its mode. DFT relaxations from its two sides gave the structures before and after it. Those could stop at 0.05 eV/Å, so either may be a shelf and no true minimum.", "top_above_the_reactants_eV": {"rev-vdW-DF2": 0.72, "r²SCAN+rVV10": 0.74, "optB88-vdW": 0.73, "RPBE": 0.91, "range": "0.19 eV, 25% of their mean size (0.02 eV without RPBE)"}, "top_above_the_free_molecule_eV": {"rev-vdW-DF2": 0.44, "r²SCAN+rVV10": 0.44, "optB88-vdW": 0.37, "RPBE": 1.02, "range": "0.65 eV, 115% of their mean size (0.07 eV without RPBE)", "signs": "agree"}, "reaction_energy_eV": {"rev-vdW-DF2": -0.42, "r²SCAN+rVV10": -0.34, "optB88-vdW": -0.33, "RPBE": 0.11, "range": "0.53 eV, 177% of their mean size (0.09 eV without RPBE)", "signs": "differ, but only by RPBE's"}, "rates": {"about": "By transition-state theory, at kT/h over the highest in free energy of the top and the two sides, with no tunnelling, diffusion or count of equivalent paths. Where two fragments meet, a constant is per site, and is to be multiplied by both coverages. The adsorbate's atoms vibrate harmonically on a rigid slab, with imaginary modes and those under 50 cm⁻¹ raised to that, which understates the entropy of what is loosely bound.", "°C": [200, 300, 400], "forward": {"rev-vdW-DF2_zero_point_change_to_the_top_eV": -0.04, "rev-vdW-DF2_prefactor_over_the_top_at_300_°C_per_s": "5.2e+11", "log10_rate_constant_per_s": {"rev-vdW-DF2": [4.4, 5.7, 6.6], "r²SCAN+rVV10": [4.2, 5.5, 6.4], "optB88-vdW": [4.3, 5.6, 6.5], "RPBE": [2.4, 4.1, 5.2], "range": [2.0, 1.6, 1.4], "range_without_RPBE": [0.2, 0.2, 0.2]}}, "backward": {"rev-vdW-DF2_zero_point_change_to_the_top_eV": 0.01, "rev-vdW-DF2_prefactor_over_the_top_at_300_°C_per_s": "4.0e+12", "log10_rate_constant_per_s": {"rev-vdW-DF2": [0.3, 2.5, 4.0], "r²SCAN+rVV10": [1.0, 3.0, 4.4], "optB88-vdW": [1.2, 3.2, 4.6], "RPBE": [4.0, 5.5, 6.6], "range": [3.7, 3.0, 2.6], "range_without_RPBE": [0.9, 0.7, 0.6]}}, "from_the_gas": {"about": "Of an ideal gas that is trapped at every collision, and then either leaves or takes this step, on 15 sites a nm².", "collisions_per_site_and_s_at_10_Pa": [7400.0, 6700.0, 6200.0], "log10_chance_per_collision": {"rev-vdW-DF2": [-8.9, -7.9, -7.2], "r²SCAN+rVV10": [-8.8, -7.8, -7.1], "optB88-vdW": [-8.1, -7.2, -6.6], "RPBE": [-15.1, -13.0, -11.5], "range": [7.0, 5.8, 4.9], "range_without_RPBE": [0.8, 0.7, 0.6]}}}, "in_rev-vdW-DF2": {"apart": {"SiClF3*": "no bond to the slab", "F*": "F to 1 Nb and 1 Si", "SiClF2*": "Si to 1 Nb; Cl to 1 Nb"}, "along_the_path": {"before": {"eV_against_the_top_on_the_structures_mesh": -0.63, "parting_Si2–F4_Å": 1.58, "bonded": "no bond to the slab"}, "top": {"eV_against_the_top_on_the_structures_mesh": 0.0, "parting_Si2–F4_Å": 1.72, "bonded": "Si to 1 Si; F to 1 Nb"}, "after": {"eV_against_the_top_on_the_structures_mesh": -0.39, "parting_Si2–F4_Å": 2.81, "bonded": "Si to 1 Si; F to 1 Nb"}}, "at_the_top": {"bonds_to_the_slab_Å": {"Si2–Si(s)": [2.62], "F4–Nb(s)": [2.35]}, "own_bonds_Å": {"F1–Si2": 1.6, "Si2–F3": 1.63, "Si2–F4": 1.72, "Si2–Cl5": 2.07}, "bader_charge_e": -0.38, "bader_charges_e": {"F1": -0.85, "Si2": 2.94, "F3": -0.85, "F4": -0.88, "Cl5": -0.72}, "work_function_eV": {"clean": 4.98, "with_it": 5.59}, "d_band_centre_of_the_bonded_atoms_when_clean_eV": 0.64, "largest_move_of_a_slab_atom_Å": 0.16, "wavenumbers_cm-1": "71i 13 45 52 90 113 202 251 269 313 359 474 534 782 865", "structure_Å": "F1 0.00 0.00 2.53; Si2 -1.43 -0.71 2.43; F3 -1.18 -2.31 2.66; F4 -2.36 0.49 1.64; Cl5 -2.42 -0.39 4.21; Si(s) -1.17 -1.60 -0.02; Nb(s) -2.76 0.43 -0.67"}}, "notes": ["SiClF3* is taken as it lands from the gas, with no full bond from its Si to the slab. A form with one may be much lower, and may be the one in which it lands on another face.", "In RPBE the reactant lies above the free molecule at this structure, so that method's rates here mean little."], "run_times": ["a search for a fragment's poses with the learned potential PET-MAD (92 atoms): 743 s on 16 vCPUs (AMD EPYC).", "a search for a step's saddles with the learned potential PET-MAD (92 atoms): 3,154 s on 16 vCPUs (AMD EPYC).", "rev-vdW-DF2 search for a saddle and its ends in our DFT code, with the learned potential PET-MAD choosing the steps, 2 runs (92 atoms): 901 to 1,127 s each on 16 vCPUs (AMD EPYC).", "rev-vdW-DF2 relaxation of a slab in our DFT code (87 atoms): 33 s on 16 vCPUs (AMD EPYC).", "rev-vdW-DF2 single point on a slab in our DFT code, with a search for lower electronic states, 3 runs (87 to 92 atoms): 16 to 302 s each on 16 vCPUs (AMD EPYC).", "r²SCAN+rVV10 single point on a slab in our DFT code, with a search for lower electronic states, 2 runs (87 to 92 atoms): 89 to 203 s each on 16 vCPUs (AMD EPYC).", "optB88-vdW single point on a slab in our DFT code, with a search for lower electronic states, 2 runs (87 to 92 atoms): 48 to 69 s each on 16 vCPUs (AMD EPYC).", "RPBE single point on a slab in our DFT code, with a search for lower electronic states, 2 runs (87 to 92 atoms): 24 to 49 s each on 16 vCPUs (AMD EPYC).", "searches for saddles and their ends with a learned potential, and not DFT (92 atoms): 30 s on one shared H100.", "rev-vdW-DF2 force constants of an adsorbate by finite differences in our DFT code (92 atoms): 516 s on 16 vCPUs (AMD EPYC)."]}